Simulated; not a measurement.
{"formula": "NpPuO6Br2", "space_group": "C2/m", "property": "Bader charges", "method": {"name": "r²SCAN+U (U = 1 eV on Np and 1 eV on Pu), with Bader's analysis of the density", "program": "our DFT code", "known_error": "In our tests on over 100 crystals, our DFT code's and VASP's mean charges of an element differed by 0.01 e in the median, and by about 0.3 e at most, in perchlorates, where our DFT code's match a calculation with all the electrons."}, "notes": ["Sites are numbered by element in the order of the structure's list, and are given only where an element's atoms differ by 0.05 e or more.", "A Bader charge is not an oxidation state: in a salt it's usually smaller, and in an alloy it also counts how the atoms share the space.", "Our own script averages the atoms' charges, and gives any maximum of the density on a bond between two like atoms of a non-metal or metalloid to those atoms.", "Electrons between the atoms, as in an electride, count as an atom's unless the density has a maximum there.", "The values leave out spin–orbit coupling.", "The remaining notes are on the crystal's structure and ground state.", "An order of f orbitals can distort a crystal far more here than it really does.", "r²SCAN+U can choose the wrong magnetic order, or give one to a crystal that really has none."], "caution": "The crystal's structure or ground state is in some doubt; see the notes after the results.", "values": {"mean_charges_e": {"Np": 2.88, "Pu": 2.8, "Br": -0.23, "O": -0.87}, "charges_of_unlike_sites_e": {"O1": -0.72, "O2": -0.95}, "mean_basin_volumes_Å3": {"Np": 14.9, "Pu": 15.4, "Br": 33.4, "O": 16.9}}, "structure": {"cell": {"a": 12.09, "b": 5.695, "c": 6.165, "beta": 90.66}, "sites": [["Np", "2a", 0, 0, 0], ["Pu", "2d", 0, 0.5, 0.5], ["Br", "4i", 0.2446, 0, 1.001], ["O", "4i", 0.3575, 0, 0.5059], ["O", "8j", 0.0006, 0.2299, 0.2172]], "relaxed_in": "r²SCAN+U (U = 1 eV on Np and 1 eV on Pu)", "starting_structure": "a calculated one from the Alexandria database"}, "ground_state": {"method": "r²SCAN+U", "program": "our DFT code", "energy_above_hull_meV_per_atom": 141, "magnetic_order": "ferrimagnetic", "kind_of_order_is_decided_in_this_method": false}, "notes_on_the_results": {"notes": ["The basins leave out 7% of the cell, where the density is under 0.001 electrons per bohr³.", "The remaining notes are on the crystal's structure and ground state.", "Started from a learned potential's guess instead, DFT relaxes the crystal into another form, with space group P-1 and 21.16 Å³ per atom, which is 11 meV per atom lower, and which the energy above the hull doesn't count.", "The ground state's moments on plutonium are the spins alone, without the orbital moments that spin–orbit coupling brings. The real moments on plutonium, and their order, may be quite different, or they may vanish.", "The magnetic order is undecided, since the lowest states are too close to rank with confidence.", "In its magnetic order, a distortion shifts atoms by up to 0.03 Å, which is averaged out in the structure that is given.", "The crystal comes out as a metal with its U, which suits insulators: a U favours moments, and an order of charges or orbitals that would open a gap can be missed."]}, "run_times": {"this_property": ["Our DFT code, r²SCAN+U single point with Bader charges (20 atoms, 192 k-points, spin-polarised): 2.0 min on 16 vCPUs (AMD EPYC)."]}}